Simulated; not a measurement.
{"formula": "Pt2AsO6", "space_group": "P4_2/mnm", "property": "electric field gradients and quadrupole couplings", "method": {"name": "r²SCAN", "program": "dft", "known_error": "In our tests on 74 crystals, 83 quadrupole couplings of various elements lay typically 10% from the measured ones, and within 25% four times in five, though small ones can be far off."}, "notes": ["The gradients are for atoms at rest. Vzz is the tensor's principal value of largest size. A coupling is the size of eQVzz/h, for the isotope's tabulated quadrupole moment Q (Stone, IAEA, INDC(NDS)-0833, 2021). A site's number counts its element's sites in the structure's order.", "Spin–orbit coupling is left out, which can move the gradients at and beside Pt. In our tests it moved some heavy elements' by next to nothing, and Bi's in Bi₂Se₃ by over half."], "caution": "Some of these results are doubtful; see the notes after them.", "values": {"sites": {"Pt": {"Vzz_1e21_V_per_m2": null}, "As": {"Vzz_1e21_V_per_m2": -1.95, "asymmetry": 0.02, "Vzz_axis": "along c", "isotope": "75As", "quadrupole_coupling_size_MHz": 14.7, "highest_NQR_line_MHz": 7.35}, "O1": {"Vzz_1e21_V_per_m2": -19.2, "asymmetry": 0.24, "isotope": "17O", "quadrupole_coupling_size_MHz": 11.9, "highest_NQR_line_MHz": 3.52}, "O2": {"Vzz_1e21_V_per_m2": -19.1, "asymmetry": 0.21, "isotope": "17O", "quadrupole_coupling_size_MHz": 11.8, "highest_NQR_line_MHz": 3.52}}}, "structure": {"cell": {"a": 4.57, "c": 9.244}, "sites": [["Pt", "4e", 0, 0, 0.3318], ["As", "2a", 0, 0, 0], ["O", "4f", 0.2995, 0.2995, 0], ["O", "8j", 0.3115, 0.3115, 0.3418]], "relaxed_in": "r²SCAN", "starting_structure": "a calculated one from the Alexandria database"}, "ground_state": {"method": "r²SCAN", "program": "dft", "energy_above_hull_meV_per_atom": 76, "magnetic_order": "none"}, "notes_on_the_results": {"notes": ["In 10²¹ V/m², Vzz comes out as −11.1 (asymmetry 0.21) at Pt. That isn't given as a value, since it's what is left of large parts that cancel, on which our codes have disagreed.", "By Löwdin's projections, As's p orbital along the axis of Vzz holds 0.64 electrons, and the two across it 0.65 each on average. These counts move charge from anions to cations, so they compare only between sites with like neighbours, and to about 0.03 electron. In our tests an imbalance of under 0.2 electron followed the gradient poorly.", "At O1 and O2, a coarser mesh of k-points may change the gradient by up to a quarter, or by 0.04 × 10²¹ V/m² where it is small."]}, "run_times": {"this_property": ["r²SCAN single point with electric field gradients (18 atoms, 968 k-points): 9 s on 16 vCPUs (AMD EPYC).", "r²SCAN single point with electric field gradients (18 atoms, 486 k-points): 46 s on 4 vCPUs (Intel Xeon).", "r²SCAN single point (18 atoms, 486 k-points): 29 s on 4 vCPUs (AMD EPYC).", "Together these used 7.4 vCPU-minutes."]}}